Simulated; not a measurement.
{"formula": "AgAlTe2", "space_group": "I-42d", "property": "point defect", "of": {"defect": "Si on Al's site"}, "method": {"name": "r²SCAN+rVV10 supercell at one k-point, searched from several starting structures in PBEsol, corrected for its size, and set against HSE06's band edges", "program": "VASP 6.6.1, with our DFT code for the band edges and the permittivity, and pydefect 0.10.1 for the correction", "known_error": "Twenty donors' levels were 0.15 eV from measured ones on average, but the seven deeper than 0.1 eV were 0.4 off and the worst 1.4; formation energies were 0.5 eV off for Schottky and Frenkel pairs, nearly all in halides, and a like calculation of neutral oxygen vacancies was 0.8 eV off."}, "notes": ["Charges from +1 to −3 were calculated, in a supercell of 48 atoms whose images lie 11.7 Å apart. There, at one mean-value k-point, away from Γ, VASP relaxed 18 defect structures with PBEsol, and then, with r²SCAN+rVV10, the best at each charge that the defect held. A relaxation stops, often at its first step in the second functional, once it is predicted to gain under 4 meV more in the first or 8 meV in the second, and that gain is counted. One that runs out of steps may have up to 50 meV left. The size correction (after Kumagai and Oba) uses a static permittivity of 9.3 to 9.4 by axis.", "Only the nearest neighbours are listed, so longer bonds may be left out.", "The remaining notes are on the crystal's structure and ground state.", "r²SCAN+rVV10 puts Cu's and Ag's filled d levels too high, so such a compound's gap is typically 0.6 to 1.1 eV too narrow, and can close.", "With spin–orbit coupling a gap in r²SCAN+rVV10 is usually too narrow, so it needn't be nearer the real one than the gap without."], "caution": "Some of these results are doubtful; see the notes after them.", "values": {"host_band_gap_eV": 2.12, "stable_charges": [1, -1], "further_charges_may_be_stable": true, "transition_levels": [{"charges": "+1/-1", "above_valence_band_eV": 1.35, "below_conduction_band_eV": 0.77}], "formation_energy_with_fermi_level_at_valence_band_top_eV": {"+1": -0.19, "0": 1.19, "-1": 2.51, "-2": 5.12, "-3": 7.62}, "formation_energy_with_fermi_level_in_mid_gap_eV": 0.87, "growth_for_these_energies": {"favours_the_defect": "most", "chemical_potentials_from_elements_at_0_K_eV": {"Si": 0.0, "Al": -1.23}, "in_equilibrium_with": ["solid Ag₂Te from the Materials Project", "solid Si₂Te₃ from our own calculations"]}, "capture_of_a_carrier": {"charge_before": -1, "captures": "hole", "zero_phonon_line_eV": 1.32, "relaxation_energy_eV": 0.71, "mean_phonon_energy_meV": null, "huang_rhys_factor": null, "classical_barrier_to_nonradiative_capture_eV": null, "emission_peak_if_radiative_eV": 0.61, "emission_width_at_300_K_eV": 0.45}}, "structure": {"cell": {"a": 6.344, "c": 12.019}, "sites": [["Ag", "4a", 0, 0, 0], ["Al", "4b", 0, 0, 0.5], ["Te", "8d", 0.2706, 0.25, 0.125]], "relaxed_in": "r²SCAN+rVV10", "starting_structure": "a measured one from the Crystallography Open Database"}, "ground_state": {"method": "r²SCAN+rVV10", "program": "our DFT code", "energy_above_hull_meV_per_atom": 0, "magnetic_order": "none"}, "notes_on_the_results": {"notes": ["Aligned by the mean electrostatic potential, HSE06's valence-band top lies 0.31 eV below r²SCAN+rVV10's, and its conduction-band bottom 0.10 eV above r²SCAN+rVV10's, whose gap is 1.70 eV with the supercell's settings. These values leave out spin–orbit coupling, which narrows the ground state's gap by 0.16 eV. Unless it is said below, a deep level stays put while those edges move, so its depth changes by that edge's shift.", "The level (+1/−1) takes more than one electron at once, but there the charge 0 lies 0.03 eV higher, so near that a negative U isn't shown.", "At a charge of +1, it has 4 Te at 2.56 Å, where Al had 4 Te at 2.62 Å. At a charge of −1, it has 3 Te at 2.70 Å, 2 Ag at 2.75 to 3.11 Å and 1 Al at 3.22 Å, where Al had 4 Te at 2.62 Å, and lies 1.9 Å off the site.", "At a charge of −1 the defect can capture a hole from the valence-band top, which frees 1.32 eV. The atoms then rearrange, by 13.0 amu^½ Å in mass-weighted distance, and give 0.71 eV to phonons, so the emission peaks at 0.61 eV. Of that relaxation, 0.04 eV is the correction for the cell's size, mostly for the ions' polarisation beyond it. The motion and its forces are only those within the cell. An atom moves by 1.5 Å or more, so that distance is too long if a like site lies nearer. By the forces that set off that motion, the phonons' mean energy is 9 meV, and so the Huang–Rhys factor is 76. That makes the band 0.19 eV wide at half its height in the cold, and 0.45 eV at 300 K. The two states' parabolas cross 0.13 eV up, which is the classical barrier to capture without light. Any error in HSE06's gap passes into these energies. This capture is at the level (0/−1), 1.32 eV above the valence-band top and 0.80 eV below the conduction-band bottom. That isn't among the levels above, since the state at a charge of 0 misses being stable by 0.03 eV where it comes nearest. In that state, with one unpaired electron and 80% of the atoms' spin on one Si and four Te, it has 4 Te at 2.66 Å, where Al had 4 Te at 2.62 Å. One pair of parabolas doesn't describe so long a move, so the phonons' energy, the Huang–Rhys factor and the barrier can't be trusted. In our tests in GaN, this method's emission peaks were 0.15 to 0.9 eV too low.", "At a charge of −3 at least one starting structure didn't settle, or rearranged the whole cell, and is left out.", "These further numbers aren't settled. At a charge of 0 the search for a trapped electron found one that is bound by 0.89 eV, but only 22% of it lies on its leading atom. The distortion that traps the electron costs 0.30 eV, so that its light would peak at 0.93 eV.", "With the Fermi level less than 0.19 eV above the valence-band top its energy is below zero, so it would form until it had pushed the Fermi level back."]}, "run_times": {"this_property": ["Our DFT code, r²SCAN single point, 2 runs (8 atoms): 4 s (36 k-points) and 7 s (147 k-points) on 4 vCPUs (AMD EPYC).", "Our DFT code, r²SCAN single point with band energies, 3 runs (8 atoms): from 6 s (36 k-points, bands at 3 k-points) to 15 s (36 k-points, bands at 49 k-points) on 4 vCPUs (AMD EPYC), summing to 27 s.", "Our DFT code, HSE06 single point with band energies (8 atoms, 75 k-points, bands at 4 k-points): 1.8 min on 16 vCPUs (AMD EPYC).", "Our DFT code, r²SCAN DFPT Γ-point phonons, permittivity and Born charges with their ground state (8 atoms, 75 k-points, 6×6×6 k-mesh for the density and further k-points of its own for the field's response): 60 s on 16 vCPUs (AMD EPYC).", "pydefect, finite-size charge corrections, 25 runs: 2 to 3 s each on 4 vCPUs (Intel Xeon), summing to 53 s.", "Its runs, timed or not, include those on the perfect crystal, and any on an element, but not those behind its hull of competing phases."]}}